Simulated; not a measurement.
{"subject": "β-Ga₂O₃ with Sn on 1.67% of the Ga sites (6.3×10²⁰ cm⁻³)", "series": ["Dopants on 1.67% of the Ga sites of β-Ga₂O₃ (6.3×10²⁰ cm⁻³)", "Sn on Ga in β-Ga₂O₃"], "host": {"name": "β-Ga₂O₃", "space_group": "C2/m", "conventional_vectors_ang": {"a": [12.256, 0.0, 0.005], "b": [0.0, 3.04, 0.0], "c": [-1.389, 0.0, 5.641]}, "about": "Its lattice was relaxed beforehand in our DFT code, with r²SCAN.", "conduction_edge_at": "Γ", "valence_edge_at": "a point 0.70 Å⁻¹ from Γ"}, "cell": {"about": "One neutral dopant in a periodic cell with the undoped lattice, so the dopants form an ordered array, all of them substitutional, with no pairs, clusters or compensating defects. It doesn't show whether so much can be dissolved, or how much of it would be active in a real sample. In particular, one neutral dopant can't form a negative DX centre by taking another's electron.", "formula": "Ga59O90Sn", "nearest_dopants_apart_ang": 12.1, "vectors_ang": [[7.517, 7.599, -5.638], [7.517, -7.599, -5.638], [-10.868, 0.0, -5.646]]}, "structure": {"method": "r²SCAN in VASP 6.6.1 (our patched build), on a k-mesh of 3×3×3, through Γ, with our own optimiser. PBEsol first relaxed 12 starts with no symmetry in a cell of 60 atoms: the dopant on each of the 2 distinct sites, and on the best one or two, with its neighbours moved out or in, with a bond broken in either of two ways, and shaken. r²SCAN then relaxed the lowest few there, each with the symmetry that it nearly had, and the best once more with no symmetry and a bond stretched. The lowest, and up to three others that might be lower at this concentration, were then relaxed in this cell. A form with less symmetry is taken only if it's lower by about 0.03 eV. In r²SCAN, a dopant whose valence differs from the replaced atom's began with a moment, and unless one is given lost it, or was lower without it. A hybrid's own relaxation, which wasn't run, might trap a carrier that this leaves free.", "site": "Ga 4i, beside 6 O", "point_group": "m", "keeps_the_site's_symmetry": true, "dopant's_move_ang": 0.01, "bonds_ang": ["O 2.022", "O 2.028", "O 2.028", "O 2.078", "O 2.107", "O 2.107"], "the_replaced_atom's_bonds_ang": ["O 1.938", "O 1.945", "O 1.945", "O 2.012", "O 2.073", "O 2.073"], "atoms_near_the_dopant_ang": ["Sn 0.000 0.000 0.000", "O 1.989 0.000 0.362", "O -0.380 1.592 1.198", "O -0.380 -1.592 1.198", "O -1.957 0.000 -0.698", "O 0.160 -1.546 -1.423", "O 0.160 1.546 -1.423", "Ga -0.008 3.109 -0.006", "Ga -0.008 -3.109 -0.006", "Ga -1.772 -1.547 -2.135", "Ga -1.771 1.547 -2.135", "O 1.100 0.000 3.172", "Ga 0.110 1.541 2.987", "Ga 0.110 -1.541 2.987", "Ga -3.304 0.000 0.628", "Ga 2.965 -1.557 0.634", "Ga 2.965 1.557 0.634", "O 2.477 0.000 -2.396", "Ga 1.515 -1.530 -2.741", "Ga 1.515 1.531 -2.741", "O -1.379 0.000 -3.240", "O 1.900 3.036 0.335", "O 1.900 -3.036 0.335", "O -2.743 0.000 2.376", "O -1.897 3.033 -0.701", "O -1.897 -3.033 -0.701"], "other_forms": [{"energy_over_it_eV": 0.86, "site": "Ga 4i, beside 4 O", "point_group": "m", "keeps_the_site's_symmetry": true, "dopant's_move_ang": 0.05, "bonds_ang": ["O 1.948", "O 1.965", "O 1.965", "O 1.974"]}]}, "lattice_strain": {"method": "r²SCAN in VASP 6.6.1 (our patched build): the doped cell's stress, less the undoped cell's and corrected for the plane waves' cutoff and the forces left on its atoms, over the host's stiffness. This is the strain that would free the cell, to first order, averaged over the dopant's orientations. It includes the free carriers' own effect. The bands below are at the undoped lattice, and the gap's further change is the undoped host's under this strain, in r²SCAN.", "known_error": "Against measured lattices, for 17 dopants in Si, Ge, diamond, GaAs, GaSb and two oxides, the median error in the strain over the dopants' density was 0.25 Å³, or 9%, with every sign right, which passed our check. In those oxides, Nb's in SrTiO₃ was 1% too large, and Sn's in In₂O₃ 37% too small. It has no layered host.", "mean_linear_strain_percent": 0.274, "by_axis_percent": {"along a": 0.319, "along b": 0.266, "normal to a and b": 0.238}, "linear_strain_over_the_dopants'_density_ang3": 4.32, "gap's_further_change_eV": -0.065}, "bands": {"method": "Each method is a self-consistent run in VASP 6.6.1 (our patched build) on the structure above, with a Gaussian smearing of 0.08 eV and no spin–orbit coupling. Our own script unfolds its orbitals by projecting them on the host's Bloch states. A doped cell's band edge is where most of the weight of the host's edge state has gone, so the dopant's own states may lie in the gap beyond it. Where the dopant splits degenerate states, an edge or valley is the mean of those that fold onto one k-point of the cell. Changes are from the same cell with no dopant, and an edge's own shift is against the mean potential at the cores of the host's atoms beyond the dopant's neighbours. A share on an atom is that of the weight within all the atoms' spheres. Carriers count as free where over half of their orbital (or 35%, if that gives a whole number of them) lies on the host's few states nearest the edge, or nearly all on its nearest dozen, and the edge itself holds some. Two filled orbitals that share one such state evenly count as one. The plane waves reach 430 eV, with the PAW files Ga_d_GW, O_GW and Sn_d. The undoped host's Fermi surface for that many carriers comes from fine k-meshes of its primitive cell, in the same method, at 0 K, and gives the rigid bands' values. The unfolded band's shift and slope at one pair of k-points then give the values with the dopant, and those with the same carriers in a uniform background in its place. Those points lie away from the array's Bragg planes, on HSE06's surface for the nearest of 0.5, 1, 2 or 3 carriers in the cell. An ordered array also slows an orbital just by mixing in the host's states that it folds nearby, as a random alloy wouldn't. So the slope is divided by that which the same mixture of up to 14 of the nearest would have in the rigid bands. The Fermi level and the edges keep the array's repulsion between those states, except among nearly level ones, whose mean is taken. The optical mass is ne²/ε₀ωp², with ωp unscreened, so a measured plasma edge lies lower by about √ε∞. It has no enhancement by phonons. None of these functionals has the carriers' dynamical screening, which narrows a real doped crystal's gap, and only the hybrid has part of their exchange. The absorption edge is the lowest vertical transition that the carriers don't block, whether or not it's allowed, with no excitons or band tails. The band that holds no carriers is taken to shift as its edge does. The array folds host states near the conduction edge onto each other, and the dopant's self-consistent potential mixes them. The scattering potential is the root-mean-square matrix element between those that first become nearly level, about 0.92 eV from the edge and 0.56 Å⁻¹ apart, times the cell's volume. Where a second band is nearly level at the same wavevector, the mean includes the element with it too, which may be zero by symmetry. In the Born approximation the rate of scattering between them goes as its square. It isn't a mobility, and says nothing of scattering between other states. It's left out where the dopant mixes them strongly with further levels.", "known_error": "The masses missed our check against measured plasma energies: for 10 pairs of host and dopant, HSE06's median error was 32%, and the meta-GGAs' 19 to 34%. In HSE06, Mo in In₂O₃ got no mass, and counts as a miss. P in Ge was within 1%, Sn in In₂O₃ about 10% too light, C in GaAs 45% too heavy, and Nb in SrTiO₃ 65% too light. Two labs' masses for Al in ZnO themselves differ by a factor of 1.8. The rise of the absorption edge, or of the Fermi level over the valence edge, missed our check: for 10 donors in oxides and GaN, HSE06's was always above the measured one, by a median of 0.24 eV, or 82%, and the meta-GGAs' by 0.23 to 0.29 eV. It had the right order in 39 of the 41 pairs of one lab's samples that differ by over 0.05 eV. The gap's narrowing by carriers missed our check: for Si in β-Ga₂O₃ and Zn in GaAs, HSE06 gave only about 12% of that inferred from measurements, and the meta-GGAs about 5%. In our tests on F in ZnO and Al in Si, a cutoff of 620 eV with finer grids moved the meta-GGAs' change of gap, Fermi level and mass by at most 1%. For Al in 54 atoms of Si, a finer k-mesh moved HSE06's by 3%, 1% and under 1%. The array's shape matters. For 147 dopants in two shapes of cell, scaled to one concentration, r²SCAN's change of gap differed by a median of 0.012 eV (28% of it), and for one in ten by over 0.04 eV, or more than its own size. Between two shapes of cell, for 120 donors and acceptors in r²SCAN, the dopant's effect on the Fermi level differed by a median of 0.006 eV (2% of its depth), and for one in ten by over 0.04 eV (9%). Its effect on the mass differed by under 4% of the mass for nine in ten.", "r²SCAN, a meta-GGA": {"k_mesh": "3×3×3, through Γ", "spin": "It was run without spin.", "outcome": "Each dopant gives 1 free electron to the host's conduction band, or 6.3×10²⁰ cm⁻³.", "undoped_gap_eV": 2.964, "gap_change_eV": -0.044, "conduction_edge": {"shift_eV": -0.07, "weight_kept_percent": 99, "on_the_dopant_percent": 2.3}, "valence_edge": {"shift_eV": -0.026, "weight_kept_percent": 98, "on_the_dopant_percent": 0.0}, "free_electrons": {"with_the_dopant": {"fermi_level_above_the_conduction_edge_eV": 0.83, "fermi_level_above_the_valence_edge_eV": 3.75, "absorption_edge's_rise_eV": 0.787, "optical_mass_in_electron_masses": 0.391, "unscreened_plasma_energy_eV": 1.5}, "undoped_in_a_uniform_background": {"gap_change_eV": -0.008, "fermi_level_above_the_conduction_edge_eV": 0.84, "absorption_edge's_rise_eV": 0.834, "optical_mass_in_electron_masses": 0.389, "unscreened_plasma_energy_eV": 1.5}, "undoped_with_rigid_bands": {"fermi_level_above_the_conduction_edge_eV": 0.838, "absorption_edge's_rise_eV": 0.839, "optical_mass_in_electron_masses": 0.39, "optical_mass_by_axis": {"along a": 0.397, "along b": 0.39, "normal to a and b": 0.381}, "unscreened_plasma_energy_eV": 1.5, "states_at_the_fermi_level_per_eV_cm3": 1.4e+21}, "rigid_bands'_change_with_spin_orbit_coupling": {"fermi_level's_depth_eV": 0.0, "optical_mass_percent": 0}}, "band_at_the_fermi_surface": {"slope_over_the_undoped_band's": 1.0, "with_only_the_seven_nearest_put_down_to_the_array": 0.99, "with_the_array's_own_slowing": 0.98, "weight_kept_percent": 97, "on_the_dopant_percent": 3.1, "mostly_in_its_shell": "s", "on_the_replaced_atom_when_undoped_percent": 0.9}, "scattering_potential_for_electrons_eV_ang3": 100.0}, "TASK, a meta-GGA made for band gaps": {"k_mesh": "3×3×3, through Γ", "spin": "It was run without spin.", "outcome": "Each dopant gives 1 free electron to the host's conduction band, or 6.3×10²⁰ cm⁻³.", "undoped_gap_eV": 4.06, "gap_change_eV": -0.073, "conduction_edge": {"shift_eV": -0.1, "weight_kept_percent": 98, "on_the_dopant_percent": 2.8}, "valence_edge": {"shift_eV": -0.026, "weight_kept_percent": 98, "on_the_dopant_percent": 0.0}, "free_electrons": {"with_the_dopant": {"fermi_level_above_the_conduction_edge_eV": 0.759, "fermi_level_above_the_valence_edge_eV": 4.745, "absorption_edge's_rise_eV": 0.688, "optical_mass_in_electron_masses": 0.41, "unscreened_plasma_energy_eV": 1.46}, "undoped_in_a_uniform_background": {"gap_change_eV": -0.024, "fermi_level_above_the_conduction_edge_eV": 0.776, "absorption_edge's_rise_eV": 0.755, "optical_mass_in_electron_masses": 0.405, "unscreened_plasma_energy_eV": 1.47}, "undoped_with_rigid_bands": {"fermi_level_above_the_conduction_edge_eV": 0.773, "absorption_edge's_rise_eV": 0.775, "optical_mass_in_electron_masses": 0.406, "optical_mass_by_axis": {"along a": 0.42, "along b": 0.403, "normal to a and b": 0.395}, "unscreened_plasma_energy_eV": 1.47, "states_at_the_fermi_level_per_eV_cm3": 1.4e+21}}, "band_at_the_fermi_surface": {"slope_over_the_undoped_band's": 0.99, "with_only_the_seven_nearest_put_down_to_the_array": 0.99, "with_the_array's_own_slowing": 0.96, "weight_kept_percent": 95, "on_the_dopant_percent": 4.3, "mostly_in_its_shell": "s", "on_the_replaced_atom_when_undoped_percent": 0.9}, "scattering_potential_for_electrons_eV_ang3": 130.0}, "LAK, a meta-GGA made for gaps and bonding": {"k_mesh": "3×3×3, through Γ", "spin": "It was run without spin.", "outcome": "Each dopant gives 1 free electron to the host's conduction band, or 6.3×10²⁰ cm⁻³.", "undoped_gap_eV": 3.245, "gap_change_eV": -0.038, "conduction_edge": {"shift_eV": -0.063, "weight_kept_percent": 99, "on_the_dopant_percent": 2.4}, "valence_edge": {"shift_eV": -0.026, "weight_kept_percent": 98, "on_the_dopant_percent": 0.0}, "free_electrons": {"with_the_dopant": {"fermi_level_above_the_conduction_edge_eV": 0.812, "fermi_level_above_the_valence_edge_eV": 4.02, "absorption_edge's_rise_eV": 0.775, "optical_mass_in_electron_masses": 0.394, "unscreened_plasma_energy_eV": 1.49}, "undoped_in_a_uniform_background": {"gap_change_eV": -0.003, "fermi_level_above_the_conduction_edge_eV": 0.82, "absorption_edge's_rise_eV": 0.818, "optical_mass_in_electron_masses": 0.392, "unscreened_plasma_energy_eV": 1.49}, "undoped_with_rigid_bands": {"fermi_level_above_the_conduction_edge_eV": 0.82, "absorption_edge's_rise_eV": 0.82, "optical_mass_in_electron_masses": 0.393, "optical_mass_by_axis": {"along a": 0.4, "along b": 0.393, "normal to a and b": 0.385}, "unscreened_plasma_energy_eV": 1.49, "states_at_the_fermi_level_per_eV_cm3": 1.4e+21}}, "band_at_the_fermi_surface": {"slope_over_the_undoped_band's": 1.0, "with_only_the_seven_nearest_put_down_to_the_array": 0.99, "with_the_array's_own_slowing": 0.98, "weight_kept_percent": 98, "on_the_dopant_percent": 3.0, "mostly_in_its_shell": "s", "on_the_replaced_atom_when_undoped_percent": 0.9}, "scattering_potential_for_electrons_eV_ang3": 97.0}, "no_result": {"HSE06": "It wasn't run in this cell."}, "agreement": "The methods agree on the number of free carriers. At the undoped lattice the gap narrows in r²SCAN, TASK and LAK. Against the rigid bands', the optical mass changes by no more than 8% in r²SCAN, TASK and LAK."}, "run_times": ["PBEsol relaxation of a doped cell in VASP, 12 runs (60 atoms): 178 to 523 s each on 8 vCPUs (AMD EPYC, Intel Xeon).", "r²SCAN relaxation of a doped cell in VASP, 6 runs (60 to 150 atoms): 1,528 to 8,006 s each on 32 vCPUs (AMD EPYC, Intel Xeon).", "r²SCAN bands of the doped cell in VASP (150 atoms): 3,087 s on 32 vCPUs (AMD EPYC).", "r²SCAN bands of the undoped cell in VASP (150 atoms): 3,555 s on 32 vCPUs (AMD EPYC).", "r²SCAN bands of the undoped cell with carriers in a uniform background in VASP (150 atoms): 3,243 s on 32 vCPUs (AMD EPYC).", "TASK bands of the doped cell in VASP (150 atoms): 3,993 s on 32 vCPUs (AMD EPYC).", "TASK bands of the undoped cell in VASP (150 atoms): 3,076 s on 32 vCPUs (Intel Xeon).", "TASK bands of the undoped cell with carriers in a uniform background in VASP (150 atoms): 4,415 s on 32 vCPUs (AMD EPYC).", "LAK bands of the doped cell in VASP (150 atoms): 4,255 s on 32 vCPUs (AMD EPYC).", "LAK bands of the undoped cell in VASP (150 atoms): 3,774 s on 32 vCPUs (AMD EPYC).", "LAK bands of the undoped cell with carriers in a uniform background in VASP (150 atoms): 4,070 s on 32 vCPUs (AMD EPYC).", "r²SCAN stress of the doped cell in VASP (150 atoms): 3,905 s on 32 vCPUs (AMD EPYC).", "r²SCAN stress of the undoped cell in VASP (150 atoms): 4,655 s on 32 vCPUs (AMD EPYC)."]}